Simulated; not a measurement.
{"formula": "Sr2AuSi", "space_group": "P2_1/m", "property": "electric field gradients and quadrupole couplings", "method": {"name": "r²SCAN", "program": "dft", "known_error": "These runs use's own PAW data, which differ from the ground state's."}, "notes": ["The gradients are for atoms at rest. Vzz is the tensor's principal value of largest size. A coupling is the size of eQVzz/h, for the isotope's tabulated quadrupole moment Q (Stone, IAEA, INDC(NDS)-0833, 2021). A site's number counts its element's sites in the structure's order.", "Spin–orbit coupling is left out, which can move the gradients at and beside Au. In our tests it moved some heavy elements' by next to nothing, and Bi's in Bi₂Se₃ by over half."], "caution": "Some of these results are doubtful; see the notes after them.", "values": {"sites": {"Sr1": {"Vzz_1e21_V_per_m2": -2.47, "asymmetry": 0.09, "isotope": "87Sr", "quadrupole_coupling_size_MHz": 18.2, "highest_NQR_line_MHz": 3.04}, "Sr2": {"Vzz_1e21_V_per_m2": -2.58, "asymmetry": 0.27, "isotope": "87Sr", "quadrupole_coupling_size_MHz": 19.0, "highest_NQR_line_MHz": 3.15}, "Au": {"Vzz_1e21_V_per_m2": -43.9, "asymmetry": 0.99, "isotope": "197Au", "quadrupole_coupling_size_MHz": 580, "highest_NQR_line_MHz": 335}, "Si": {"Vzz_1e21_V_per_m2": 1.87, "asymmetry": 0.97}}}, "structure": {"cell": {"a": 6.047, "b": 4.542, "c": 8.867, "beta": 106.66}, "sites": [["Sr", "2e", 0.2121, 0.25, 0.4226], ["Sr", "2e", 0.7169, 0.25, 0.9332], ["Au", "2e", 0.1766, 0.25, 0.7753], ["Si", "2e", 0.6617, 0.25, 0.2822]], "relaxed_in": "r²SCAN", "starting_structure": "a calculated one from the Alexandria database"}, "ground_state": {"method": "r²SCAN", "program": "dft", "energy_above_hull_meV_per_atom": 65, "magnetic_order": "none"}, "notes_on_the_results": {"notes": ["By Löwdin's projections in the DFT code, Au's d orbitals hold 9.61 electrons, and dxy + dx²−y² − (dxz + dyz)/2 − dz² is +0.07, with z along the axis of Vzz. These counts move charge from anions to cations, so they compare only between sites with like neighbours, and to about 0.03 electron. A positive imbalance makes Vzz more positive, but uneven p orbitals, which aren't counted, often outweigh it.", "The gradient at Au is less sure than the known error says. Those of linear gold(I) were 11 to 38% too small, and those of square-planar gold(III) up to 1.9 mm/s off, most of all where the measured one is near zero.", "At Sr1, Sr2 and Si, a coarser mesh of k-points may change the gradient by up to a quarter, or by 0.04 × 10²¹ V/m² where it is small.", "Where the asymmetry is near 1, Vzz's sign and axis say little."]}, "run_times": {"this_property": ["r²SCAN single point with electric field gradients (8 atoms, 1,680 k-points): 75 s on 16 vCPUs (Intel Xeon).", "r²SCAN single point with electric field gradients on a coarser k-mesh as a check (8 atoms, 792 k-points): 1.8 min on 4 vCPUs (Intel Xeon).", "r²SCAN single point (8 atoms, 378 k-points): 11 s on 16 vCPUs (AMD EPYC).", "Together these used 30 vCPU-minutes."]}}